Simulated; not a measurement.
{"series": "F at the O vacancy of orthorhombic Hf₀.₅Zr₀.₅O₂ in a stack of orthorhombic Hf₀.₅Zr₀.₅O₂(100) on amorphous SiO₂, by its depth at interface 1, orthorhombic Hf₀.₅Zr₀.₅O₂(100) under amorphous SiO₂", "what_changes": "its depth, and with it the local bonds and strain, which differ from site to site", "about": "These values are gathered from the members' own records, and the series may have further members that aren't given here. A pair of members is compared in the methods that have both. The methods disagree on it if two put it in opposite orders, each by more than any stated margin, and it's otherwise too close to tell if one is within that margin. Signs are counted likewise. A percentage is null where the mean size is within the margin. Agreement between methods doesn't show that they're right.", "quantities": [{"quantity": "the binding energy against the free atoms or radicals, in eV, with the Fermi level at mid-gap in orthorhombic Hf₀.₅Zr₀.₅O₂", "methods_and_checks": ["Plane-wave PAW DFT, with waves that fade out about a cutoff of 510 eV and end at 561, the one k-point (¼, ¼, ¼) and 0.01 eV of Gaussian smearing. The meta-GGA r²SCAN and the screened hybrid HSE06 each relaxed all the atoms, at a fixed lattice. The learned potential PET-MAD proposed the forms. Each defect is in its lowest held charge, and a group such as OH is whole unless a note says otherwise. A layer's band edges are calculated apart, in the same functional on a k-mesh, and lined up by the potential at its inner atoms. They are the bulk material's, and lack a thin layer's confinement, though a monolayer's are those of the lone sheet. A crystal's have r²SCAN's shift from spin–orbit coupling, which nothing else has, and a glass's lie in the tails of its bands. Against 10 measured activation energies of H₂'s reaction with dangling bonds and of the H's loss, with zero-point terms, HSE06 was 0.35 eV off on average (16% of their size). That missed our marks, but beat predicting no change between like cases. The others' mean misses were: HISS 0.36 eV (17%), r²SCAN 0.39 eV (18%). At the Si and Ge of a channel, its barriers counted from H₂ in the gas were on average 0.33 eV too low (21%), and its energies to free an H atom 0.48 eV too high (18%). Some of the measured barriers count from H₂ dissolved in the oxide, which could move that first error by 0.1 eV (6%) either way. Those are all in Si, SiGe, SiC or SiO₂, and no other material's, passivant's or step's energy was checked. r²SCAN's anharmonic X–H stretches were on average 2.6% from 12 measured ones, some of them on free surfaces. That failed our check, as it did no better between like cases than predicting no change. Against 10 measured levels of dangling bonds at Si and SiC under SiO₂, HSE06 was 0.58 eV off on average (28% of the gap). That failed our check, as it did no better between like cases than predicting no change. On Si its +1/0 levels were on average 0.31 eV too low (28%), and its 0/−1 levels 0.13 eV too high (12%). On SiC those of a C adatom over a second-layer C, which may not be the measured centre, were 2.01 eV too high (62%). Against 46 measured levels of main-group defects in bulk crystals, placed in the middle of such stacks' channels, HSE06 gave a value for 43, and was 0.13 eV off on average (7% of the gap). That missed our marks, but beat predicting no change between like cases. Against 24 measured levels of transition metals placed likewise, HSE06 was 0.18 eV off on average (13% of the gap). That passed our check. Against 9 measured levels in insulators, which are less surely assigned, HSE06 gave a value for 7, and was 0.54 eV off on average (8% of the insulator's calculated gap), mostly too low. That missed our marks, but beat predicting no change between like cases. Against 36 measured valence offsets at insulators, HSE06 was 0.73 eV off on average (36% of their size), mostly too low. That missed our marks, but beat predicting no change between like cases. HSE06's isotropic hyperfine couplings were a median of 22% from 9 measured ones. That missed our marks, but beat predicting no change between like cases."], "members": [{"member": "at a depth of 0.7 Å (O137, which was bonded to one Hf and one Zr)", "note": "At mid-gap HSE06 has the charge +2 when bare, and +1 with the passivant. ", "HSE06": 5.17, "HISS": 5.21, "r²SCAN": 5.73}, {"member": "at a depth of 1.8 Å (O121, which was bonded to two Hf and one Zr)", "note": "At mid-gap HSE06 has the charge +2 when bare, and +1 with the passivant. Bare: In HSE06's charge +2 every held start rebonded, so that the defect left the site at which it was made, or spread into the glass. A level to a charge that stayed includes that rearrangement, which needn't be undone when the carrier returns.", "HSE06": 3.77, "HISS": 3.63, "r²SCAN": 4.29}, {"member": "at a depth of 3.0 Å (O98, which was bonded to two Hf and two Zr)", "note": "At mid-gap HSE06 has the charge +2 when bare, and +1 with the passivant. Bare: In r²SCAN charge +2 lies 1.63 eV lower, by its relaxation alone, once the defect has moved to a site nearby, which isn't counted here.", "HSE06": 5.52, "HISS": 5.52, "r²SCAN": 6.05}, {"member": "at a depth of 5.9 Å (O57, which was bonded to two Zr and one Hf)", "note": "At mid-gap HSE06 has the charge +2 when bare, and +1 with the passivant.", "HSE06": 6.06, "HISS": 6.14, "r²SCAN": 6.63}], "agreement": {"margin": 0.05, "all methods": {"on_each_member's_sign": {"agree": 4, "disagree": 0}, "on_each_pair's_order": {"agree": 6, "disagree": 0}}, "HISS against HSE06": {"on_each_member's_sign": {"agree": 4, "disagree": 0}, "on_each_pair's_order": {"agree": 6, "disagree": 0}, "mean_difference": -0.005, "mean_absolute_difference_as_percent_of_the_mean_size": 1.3, "mean_absolute_difference_in_changes_between_members_as_percent_of_their_mean_size": 9.7}, "r²SCAN against HSE06": {"on_each_member's_sign": {"agree": 4, "disagree": 0}, "on_each_pair's_order": {"agree": 6, "disagree": 0}, "mean_difference": 0.545, "mean_absolute_difference_as_percent_of_the_mean_size": 10.6, "mean_absolute_difference_in_changes_between_members_as_percent_of_their_mean_size": 2.5}}}, {"quantity": "the energy that passivation takes up, in eV, with atoms exchanged with their elements and the Fermi level at mid-gap in orthorhombic Hf₀.₅Zr₀.₅O₂", "methods_and_checks": ["Plane-wave PAW DFT, with waves that fade out about a cutoff of 510 eV and end at 561, the one k-point (¼, ¼, ¼) and 0.01 eV of Gaussian smearing. The meta-GGA r²SCAN and the screened hybrid HSE06 each relaxed all the atoms, at a fixed lattice. The learned potential PET-MAD proposed the forms. Each defect is in its lowest held charge, and a group such as OH is whole unless a note says otherwise. A layer's band edges are calculated apart, in the same functional on a k-mesh, and lined up by the potential at its inner atoms. They are the bulk material's, and lack a thin layer's confinement, though a monolayer's are those of the lone sheet. A crystal's have r²SCAN's shift from spin–orbit coupling, which nothing else has, and a glass's lie in the tails of its bands. Against 10 measured activation energies of H₂'s reaction with dangling bonds and of the H's loss, with zero-point terms, HSE06 was 0.35 eV off on average (16% of their size). That missed our marks, but beat predicting no change between like cases. The others' mean misses were: HISS 0.36 eV (17%), r²SCAN 0.39 eV (18%). At the Si and Ge of a channel, its barriers counted from H₂ in the gas were on average 0.33 eV too low (21%), and its energies to free an H atom 0.48 eV too high (18%). Some of the measured barriers count from H₂ dissolved in the oxide, which could move that first error by 0.1 eV (6%) either way. Those are all in Si, SiGe, SiC or SiO₂, and no other material's, passivant's or step's energy was checked. r²SCAN's anharmonic X–H stretches were on average 2.6% from 12 measured ones, some of them on free surfaces. That failed our check, as it did no better between like cases than predicting no change. Against 10 measured levels of dangling bonds at Si and SiC under SiO₂, HSE06 was 0.58 eV off on average (28% of the gap). That failed our check, as it did no better between like cases than predicting no change. On Si its +1/0 levels were on average 0.31 eV too low (28%), and its 0/−1 levels 0.13 eV too high (12%). On SiC those of a C adatom over a second-layer C, which may not be the measured centre, were 2.01 eV too high (62%). Against 46 measured levels of main-group defects in bulk crystals, placed in the middle of such stacks' channels, HSE06 gave a value for 43, and was 0.13 eV off on average (7% of the gap). That missed our marks, but beat predicting no change between like cases. Against 24 measured levels of transition metals placed likewise, HSE06 was 0.18 eV off on average (13% of the gap). That passed our check. Against 9 measured levels in insulators, which are less surely assigned, HSE06 gave a value for 7, and was 0.54 eV off on average (8% of the insulator's calculated gap), mostly too low. That missed our marks, but beat predicting no change between like cases. Against 36 measured valence offsets at insulators, HSE06 was 0.73 eV off on average (36% of their size), mostly too low. That missed our marks, but beat predicting no change between like cases. HSE06's isotropic hyperfine couplings were a median of 22% from 9 measured ones. That missed our marks, but beat predicting no change between like cases."], "members": [{"member": "at a depth of 0.7 Å (O137, which was bonded to one Hf and one Zr)", "note": "At mid-gap HSE06 has the charge +2 when bare, and +1 with the passivant. ", "HSE06": -4.39, "HISS": -4.56, "r²SCAN": -4.88}, {"member": "at a depth of 1.8 Å (O121, which was bonded to two Hf and one Zr)", "note": "At mid-gap HSE06 has the charge +2 when bare, and +1 with the passivant. Bare: In HSE06's charge +2 every held start rebonded, so that the defect left the site at which it was made, or spread into the glass. A level to a charge that stayed includes that rearrangement, which needn't be undone when the carrier returns.", "HSE06": -3.0, "HISS": -2.98, "r²SCAN": -3.44}, {"member": "at a depth of 3.0 Å (O98, which was bonded to two Hf and two Zr)", "note": "At mid-gap HSE06 has the charge +2 when bare, and +1 with the passivant. Bare: In r²SCAN charge +2 lies 1.63 eV lower, by its relaxation alone, once the defect has moved to a site nearby, which isn't counted here.", "HSE06": -4.75, "HISS": -4.87, "r²SCAN": -5.19}, {"member": "at a depth of 5.9 Å (O57, which was bonded to two Zr and one Hf)", "note": "At mid-gap HSE06 has the charge +2 when bare, and +1 with the passivant.", "HSE06": -5.28, "HISS": -5.49, "r²SCAN": -5.77}], "agreement": {"margin": 0.05, "all methods": {"on_each_member's_sign": {"agree": 4, "disagree": 0}, "on_each_pair's_order": {"agree": 6, "disagree": 0}}, "HISS against HSE06": {"on_each_member's_sign": {"agree": 4, "disagree": 0}, "on_each_pair's_order": {"agree": 6, "disagree": 0}, "mean_difference": -0.12, "mean_absolute_difference_as_percent_of_the_mean_size": 3.0, "mean_absolute_difference_in_changes_between_members_as_percent_of_their_mean_size": 10.3}, "r²SCAN against HSE06": {"on_each_member's_sign": {"agree": 4, "disagree": 0}, "on_each_pair's_order": {"agree": 6, "disagree": 0}, "mean_difference": -0.465, "mean_absolute_difference_as_percent_of_the_mean_size": 10.7, "mean_absolute_difference_in_changes_between_members_as_percent_of_their_mean_size": 2.8}}}, {"quantity": "the level +1/0 with the passivant, in eV over the valence edge of orthorhombic Hf₀.₅Zr₀.₅O₂"}, {"quantity": "the level 0/−1 with the passivant, in eV over the valence edge of orthorhombic Hf₀.₅Zr₀.₅O₂"}]}